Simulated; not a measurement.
{"formula": "YZr2Zn9", "space_group": "R-3m", "property": "plasma frequency and Fermi velocity", "method": {"name": "r²SCAN", "program": "The DFT code and BoltzTraP2 26.3.1", "known_error": "In our tests on 28 metals, its plasma frequencies missed the measured ones by 13% in the median and were mostly too high, most of all in the magnets Fe and FeSn, at 1.7 and 2.6 times the measured."}, "notes": ["BoltzTraP2 interpolated the bands from 290 irreducible k-points. The sums over the Fermi surface are at 300 K, without spin–orbit coupling. The plasma frequency is Drude's, unscreened. All electrons are taken to have one mean free path λ, which isn't calculated. Correlations that make electrons heavier are left out.", "These are the figures of the magnetic order that is given, and can change much with that order.", "The remaining notes are on the crystal's structure and ground state.", "r²SCAN can give a metal moments that are too large, or that the real one lacks, and can choose the wrong order."], "structure": {"cell": {"a": 5.239, "c": 24.998}, "sites": [["Y", "3a", 0, 0, 0], ["Zr", "6c", 0, 0, 0.1448], ["Zn", "3b", 0, 0, 0.5], ["Zn", "6c", 0, 0, 0.3352], ["Zn", "18h", 0.1633, 0.8367, 0.2488]], "relaxed_in": "r²SCAN", "starting_structure": "a calculated one from the Alexandria database"}, "values": {"plasma_frequency_eV": 3.89, "rms_fermi_velocity_1e5_m_per_s": 4.77, "resistivity_times_mean_free_path_1e-16_ohm_m2": 16.8, "lowest_plasma_frequency_eV": 3.88, "highest_plasma_frequency_eV": 3.89, "resistivity_times_mean_free_path_along_best_axis_1e-16_ohm_m2": 16.8, "resistivity_times_mean_free_path_along_worst_axis_1e-16_ohm_m2": 17.0, "spin_polarisation_of_current_percent": -11}, "ground_state": {"method": "r²SCAN", "program": "dft", "energy_above_hull_meV_per_atom": 0, "magnetic_order": "ferromagnetic"}, "notes_on_the_results": {"notes": ["The plasma frequency is 3.89 eV in the ab plane and 3.88 along c, with a root mean square of 3.89.", "The resistivity times λ is 16.8 × 10⁻¹⁶ Ω m² in the ab plane and 17.0 along c, with a harmonic mean of 16.8.", "The mean plasma frequency is 2.59 eV for the majority spin and 2.90 eV for the minority spin, which add in squares. In these sums the two spins have 0.15 and 0.27 states per eV and atom, with root-mean-square velocities of 5.29 and 4.45 × 10⁵ m/s. With one relaxation time, the current's spin polarisation is 11%, in favour of the minority spin."]}, "run_times": {"this_property": ["r²SCAN single point with band energies, 5 runs (12 atoms, 1,024 k-points, spin-polarised): from 31 s (bands at 48 k-points) to 49 s (bands at 320 k-points) on 16 vCPUs (AMD EPYC), summing to 3.3 min.", "BoltzTraP2, band interpolation and Boltzmann transport, 3 runs (12 atoms, 12 bands): from 8 s (48 irreducible k-points) to 13 s (290 irreducible k-points) on 4 vCPUs (AMD EPYC), summing to 30 s.", "Together these used 55 vCPU-minutes."]}}